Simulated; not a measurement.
{"formula": "Ni4Cu2Zn", "space_group": "C2/m", "property": "Bader charges", "method": {"name": "r²SCAN, with Bader's analysis of the density", "program": "our DFT code", "known_error": "In our tests on over 100 crystals, our DFT code's and VASP's mean charges of an element differed by 0.01 e in the median, and by about 0.3 e at most, in perchlorates, where our DFT code's match a calculation with all the electrons."}, "notes": ["A Bader charge is not an oxidation state: in a salt it's usually smaller, and in an alloy it also counts how the atoms share the space.", "Our own script averages the atoms' charges, and gives any maximum of the density on a bond between two like atoms of a non-metal or metalloid to those atoms.", "Electrons between the atoms, as in an electride, count as an atom's unless the density has a maximum there."], "caution": "The crystal's structure or ground state is in some doubt; see the notes after the results.", "structure": {"cell": {"a": 7.874, "b": 3.537, "c": 5.599, "beta": 98.27}, "sites": [["Ni", "4i", 0.2843, 0, 0.8597], ["Ni", "4i", 0.4293, 0, 0.286], ["Cu", "4i", 0.1437, 0, 0.4308], ["Zn", "2a", 0, 0, 0]], "relaxed_in": "r²SCAN", "starting_structure": "a calculated one from the Alexandria database"}, "values": {"mean_charges_e": {"Ni": -0.08, "Cu": 0.01, "Zn": 0.29}, "mean_basin_volumes_Å3": {"Ni": 11.2, "Cu": 10.9, "Zn": 10.6}}, "ground_state": {"method": "r²SCAN", "program": "our DFT code", "energy_above_hull_meV_per_atom": 48, "magnetic_order": "ferromagnetic", "kind_of_order_is_decided_in_this_method": false}, "notes_on_the_results": {"notes": ["The remaining notes are on the crystal's structure and ground state.", "The magnetic order is undecided, since the lowest states are too close to rank with confidence. DFT often gives a metal weak moments that the real one lacks, so this one's may not be real."]}, "run_times": {"this_property": ["Our DFT code, r²SCAN single point with Bader charges (7 atoms, 1,440 k-points, spin-polarised): 1.8 min on 16 vCPUs (Intel Xeon)."]}}